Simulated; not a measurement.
{"formula": "Hg2Ta2F11", "space_group": "C2/c", "property": "electric field gradients and quadrupole couplings", "method": {"name": "r²SCAN", "program": "dft", "known_error": "These runs use's own PAW data, which differ from the ground state's."}, "notes": ["The gradients are for atoms at rest. Vzz is the tensor's principal value of largest size. A coupling is the size of eQVzz/h, for the isotope's tabulated quadrupole moment Q (Stone, IAEA, INDC(NDS)-0833, 2021). A site's number counts its element's sites in the structure's order.", "Spin–orbit coupling is left out, which can move the gradients at and beside Hg and Ta. In our tests it moved some heavy elements' by next to nothing, and Bi's in Bi₂Se₃ by over half.", "The remaining notes are on the crystal's structure and ground state.", "The gap of a halide in r²SCAN is typically 25 to 35% too narrow, by our tests."], "values": {"sites": {"Hg1": {"Vzz_1e21_V_per_m2": -50.3, "asymmetry": 0.05, "Vzz_axis": "towards a neighbouring Hg", "isotope": "201Hg", "quadrupole_coupling_size_MHz": 471, "highest_NQR_line_MHz": 236}, "Hg2": {"Vzz_1e21_V_per_m2": -7.7, "asymmetry": 0.7, "Vzz_axis": "at 31° to its shortest bond (to F)", "isotope": "201Hg", "quadrupole_coupling_size_MHz": 72.1, "highest_NQR_line_MHz": 38.9}, "Ta1": {"Vzz_1e21_V_per_m2": 23.2, "asymmetry": 0.43, "isotope": "181Ta", "quadrupole_coupling_size_MHz": 1775, "highest_NQR_line_MHz": 373}, "Ta2": {"Vzz_1e21_V_per_m2": 24.3, "asymmetry": 0.14, "isotope": "181Ta", "quadrupole_coupling_size_MHz": 1863, "highest_NQR_line_MHz": 398}, "F1": {"Vzz_1e21_V_per_m2": 3.91, "asymmetry": 0.12}, "F2": {"Vzz_1e21_V_per_m2": 4.44, "asymmetry": 0.14}, "F3": {"Vzz_1e21_V_per_m2": 3.22, "asymmetry": 0.68}, "F4": {"Vzz_1e21_V_per_m2": 10.4, "asymmetry": 0.14}, "F5": {"Vzz_1e21_V_per_m2": 4.48, "asymmetry": 0.06}, "F6": {"Vzz_1e21_V_per_m2": 4.13, "asymmetry": 0.36}, "F7": {"Vzz_1e21_V_per_m2": 4.38, "asymmetry": 0.3}, "F8": {"Vzz_1e21_V_per_m2": 5.72, "asymmetry": 0.31}, "F9": {"Vzz_1e21_V_per_m2": 4.37, "asymmetry": 0.43}, "F10": {"Vzz_1e21_V_per_m2": 4.43, "asymmetry": 0.15}, "F11": {"Vzz_1e21_V_per_m2": 4.06, "asymmetry": 0.35}}}, "structure": {"cell": {"a": 22.909, "b": 7.509, "c": 14.529, "beta": 126.08}, "sites": [["Hg", "8f", 0.0681, 0.2331, 0.2889], ["Hg", "8f", 0.2082, 0.2403, 0.3758], ["Ta", "8f", 0.1044, 0.3074, 0.6312], ["Ta", "8f", 0.1519, 0.268, 0.0214], ["F", "8f", 0.0263, 0.2271, 0.4872], ["F", "8f", 0.045, 0.4489, 0.651], ["F", "8f", 0.0629, 0.1498, 0.9256], ["F", "8f", 0.0988, 0.4714, 0.0393], ["F", "8f", 0.1079, 0.1154, 0.7139], ["F", "8f", 0.1307, 0.408, 0.897], ["F", "8f", 0.1615, 0.1737, 0.1504], ["F", "8f", 0.1676, 0.2166, 0.5959], ["F", "8f", 0.1864, 0.4278, 0.754], ["F", "8f", 0.2034, 0.0944, 0.0063], ["F", "8f", 0.2348, 0.4119, 0.12]], "relaxed_in": "r²SCAN", "starting_structure": "a calculated one from the Materials Project"}, "ground_state": {"method": "r²SCAN", "program": "dft", "energy_above_hull_meV_per_atom": 0, "magnetic_order": "none"}, "notes_on_the_results": {"notes": ["We haven't compared a gradient at Hg1 and Hg2 with measurement, so the known error doesn't cover it."]}, "run_times": {"this_property": ["r²SCAN single point with electric field gradients (60 atoms, 45 k-points): 29 s on 16 vCPUs (Intel Xeon)."]}}